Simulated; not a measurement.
{"formula": "SrSnTeSe", "space_group": "Pmm2", "property": "Bader charges", "method": {"name": "r²SCAN+rVV10, with Bader's analysis of the density", "program": "our DFT code", "known_error": "In our tests on over 100 crystals, our DFT code's and VASP's mean charges of an element differed by 0.01 e in the median, and by about 0.3 e at most, in perchlorates, where our DFT code's match a calculation with all the electrons."}, "notes": ["A Bader charge is not an oxidation state: in a salt it's usually smaller, and in an alloy it also counts how the atoms share the space.", "Our own script averages the atoms' charges, and gives any maximum of the density on a bond between two like atoms of a non-metal or metalloid to those atoms.", "The values leave out spin–orbit coupling.", "The remaining notes are on the crystal's structure and ground state.", "Without spin–orbit coupling, a narrow gap in r²SCAN+rVV10 of a compound of Sb, Te, Hg or Tl can be too wide as well as too narrow.", "With spin–orbit coupling a gap in r²SCAN+rVV10 is usually too narrow, so it needn't be nearer the real one than the gap without."], "structure": {"cell": {"a": 4.448, "b": 6.304, "c": 4.709}, "sites": [["Sr", "1a", 0, 0, 0], ["Sn", "1d", 0.5, 0.5, 0.4305], ["Te", "1c", 0.5, 0, 0.4968], ["Se", "1b", 0, 0.5, 0.0512]], "relaxed_in": "r²SCAN+rVV10", "starting_structure": "a calculated one from the Alexandria database"}, "values": {"mean_charges_e": {"Sr": 1.48, "Sn": 0.8, "Te": -1.2, "Se": -1.08}, "mean_basin_volumes_Å3": {"Sr": 19.9, "Sn": 28.1, "Te": 46.1, "Se": 38.0}}, "ground_state": {"method": "r²SCAN+rVV10", "program": "our DFT code", "energy_above_hull_meV_per_atom": 112, "magnetic_order": "none"}, "run_times": {"this_property": ["Our DFT code, r²SCAN+rVV10 single point with Bader charges (4 atoms, 280 k-points): 19 s on 4 vCPUs (AMD EPYC)."]}}